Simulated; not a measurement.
{"material": "amorphous SiO₂/largely crystalline HfO₂ with an oxide layer of 75% Al and 25% Lu", "family": "dipole layers between amorphous silica and largely crystalline hafnia", "design": {"dopant": "Al", "codopant": "Lu", "share": 25}, "added_cations_1e14_per_cm2": {"Al": 5.44, "Lu": 1.81}, "method": "Learned potentials made this structure. NEP89 quenched the two films, and PET-MAD relaxed them, and then, with every mass set to 25 u, melted the middle of the stack at 5000 K, held it at 3200 K for 4.5 ps, cooled it to 1400 K in 9 ps and then to 100 K, and relaxed it. r²SCAN at 500 eV (PAW, Γ point, dipole correction) then relaxed it for up to 12 steps, towards 0.12 eV/Å. Atoms tagged 0 stayed where the potentials put them, and those tagged 2 moved as one body. The undoped stacks' and crystalline oxides' values were calculated beforehand in the DFT code, with the same PAW files. A threshold shift is the vacuum step of a blank, which is the same stack with a layer of HfO₂, less this stack's.", "check_against_measurements": "This method missed its check: for six elements, differences between mean shifts were 0.32 V off, where 0.25 was allowed and predicting no change gives 0.44. That supports a large change's direction, and not its size. The other quantities are unchecked. Measured with Al alone, in other stacks: +40 mV for each 10¹⁴/cm² (Suarez-Segovia et al., IEEE Electron Device Letters), and +0.12 V for 0.56 nm of its oxide (Zheng et al., IEEE Transactions on Electron Devices, 2022). No measured shift was compared for Lu.", "limits": "There is no silicon channel, gate metal or fixed charge, and the layer was put at the interface by hand. The potentials have no explicit long-range electrostatics. PET-MAD's energies favour large dipoles more than r²SCAN's do, so it probably exaggerates differences between layers. The slab's free faces can set its gap. The melt's height is fixed by an assumed volume for each oxide, which the added thickness mostly repeats.", "note": "This is one small glass. Its step scatters from glass to glass by 0.6 to 1.2 V, depending on the layer, so only the mean of many is a prediction. A state's shares are as the DFT code divides it among the atoms, and another division would give other shares.", "zero_of_the_shifts": "The blank only adds HfO₂ to HfO₂, which should shift nothing, yet its vacuum step lies 0.26 ± 0.05 V from that of the stack with no layer, for an unknown cause. So the zero of these shifts is unsure by about that much, and those from the blank were mostly more negative than the measured ones. This layer's mean shift is negative from the blank and positive from the stack with no layer, so the calculation doesn't show which way it moves a threshold.", "threshold_shift_of_all_cells_V": {"mean": -0.041, "standard_error": 0.077, "cells": 127, "mean_from_the_stack_with_no_layer": 0.223}, "r2SCAN": {"vacuum_step_hafnia_less_silica_eV": -1.68, "slab_gap_eV": 3.819, "highest_filled_state_shares": {"Si": 0.03, "O": 0.91, "Hf": 0.0, "Al": 0.0, "Lu": 0.05}, "lowest_empty_state_shares": {"Si": 0.0, "O": 0.44, "Hf": 0.56, "Al": 0.0, "Lu": 0.0}, "threshold_shift_V": -0.161, "largest_force_left_eV_per_angstrom": 0.098, "dopants": {"Al": {"effective_coordination_number": 4.26, "oxygen_bond_angstrom": 1.803, "share_of_its_oxygens_on_Si": 0.6, "share_of_its_oxygens_on_Hf": 0.55}, "Lu": {"effective_coordination_number": 4.61, "oxygen_bond_angstrom": 2.16, "share_of_its_oxygens_on_Si": 0.89, "share_of_its_oxygens_on_Hf": 0.0}}, "Si_O_Si_bridges": 37, "oxygens_on_one_Si": 21, "O_O_bonds": 0}, "structure_from_the_learned_potentials": {"cell_angstrom": [10.5, 10.5, 29.0], "elements": "Si O O O O Si Si O O O Si O Si O O Si Si O Si Si O O O O O O O Si O O Si O O O O O O O Si O Si Si O O Si O Si O O O O Si O O O O Si O O O Si O O Si O O Si O O Si Si Si O O O O Hf O O Hf Hf O O O O O Hf O O O O O Hf O O O Hf O O O O O O Hf O O Hf Hf Hf O O O O O Hf O O Hf Hf Hf O O Hf O O Hf O O O O Hf Hf O O Hf O Hf O Hf Hf O Hf Hf O Al O Lu Al O O O Lu O O O Al Al Al O O O O Al O", "tags": "11111010010010001101010101001101001111001001101010010010000111100101101111211121121112111212112221221111212212122111111222222121212211222212222211111111111111111111", "positions_angstrom": [[8.675, 1.064, 16.356], [3.803, 6.647, 15.048], [1.607, 7.923, 11.008], [8.237, 6.594, 15.152], [0.697, 0.533, 12.601], [1.683, 9.349, 6.067], [7.721, 5.4, 9.992], [3.358, 4.165, 8.663], [4.925, 0.256, 5.824], [7.262, 6.335, 11.135], [9.61, 0.079, 6.251], [5.833, 0.377, 8.291], [3.84, 1.798, 11.694], [0.012, 7.313, 8.943], [5.95, 8.423, 5.495], [5.747, 9.278, 8.561], [7.894, 2.943, 9.897], [2.61, 2.486, 12.57], [7.364, 8.308, 6.339], [6.918, 2.383, 12.525], [2.105, 6.207, 7.91], [0.437, 2.78, 11.157], [8.967, 1.576, 6.073], [9.111, 0.096, 17.658], [4.511, 8.769, 7.616], [5.707, 8.977, 10.107], [7.072, 8.589, 7.922], [4.584, 9.181, 6.022], [9.063, 4.194, 10.151], [3.728, 0.236, 12.15], [1.116, 0.447, 8.372], [5.285, 2.463, 12.149], [8.209, 4.13, 6.763], [3.106, 8.949, 5.344], [5.04, 4.399, 14.45], [2.371, 6.112, 12.754], [7.667, 1.96, 11.106], [5.37, 9.678, 13.866], [8.014, 2.541, 6.995], [8.266, 6.064, 8.664], [5.255, 5.894, 14.947], [0.682, 6.831, 7.538], [0.907, 7.991, 6.46], [9.655, 8.79, 11.12], [3.898, 9.533, 13.232], [1.533, 2.036, 8.357], [7.316, 7.789, 14.536], [8.243, 2.182, 8.567], [1.29, 4.993, 10.015], [2.145, 10.183, 7.379], [6.48, 2.259, 6.587], [0.368, 8.532, 10.131], [10.131, 0.107, 7.809], [10.202, 5.732, 6.882], [7.764, 3.674, 13.053], [7.892, 6.78, 6.17], [8.597, 5.654, 7.114], [3.987, 2.076, 7.397], [8.492, 9.428, 5.932], [10.161, 5.146, 12.175], [0.993, 2.066, 12.535], [3.537, 6.33, 10.322], [6.752, 4.095, 9.729], [5.31, 1.259, 7.028], [0.48, 10.253, 5.373], [3.546, 1.99, 10.088], [3.064, 2.584, 8.595], [1.066, 9.99, 9.684], [3.983, 8.143, 12.255], [2.675, 5.5, 9.23], [2.829, 7.116, 11.61], [0.127, 4.343, 10.891], [2.809, 4.644, 19.24], [7.05, 0.099, 19.95], [1.95, 9.206, 21.842], [6.383, 8.048, 18.555], [2.824, 8.213, 16.177], [6.077, 6.851, 13.909], [8.948, 9.206, 21.841], [4.46, 5.011, 17.905], [1.992, 2.768, 19.871], [3.7, 8.88, 23.655], [8.26, 5.47, 18.162], [7.102, 0.997, 16.122], [0.171, 10.292, 20.019], [1.945, 1.234, 21.641], [0.646, 3.294, 15.708], [1.317, 9.384, 17.022], [3.859, 2.562, 20.262], [5.449, 3.955, 21.841], [6.932, 8.588, 15.868], [8.95, 3.958, 21.844], [7.579, 7.112, 17.27], [5.825, 5.911, 16.507], [3.698, 1.188, 23.595], [0.198, 6.44, 23.606], [3.7, 10.319, 22.124], [0.173, 4.946, 19.909], [7.199, 6.438, 23.6], [1.95, 3.958, 21.84], [4.567, 1.55, 15.122], [9.548, 7.738, 17.014], [5.711, 4.307, 19.175], [5.416, 9.689, 18.942], [0.202, 3.628, 23.654], [4.013, 3.362, 16.909], [5.448, 7.734, 23.231], [0.198, 10.321, 22.126], [5.767, 2.397, 19.781], [7.198, 3.629, 23.656], [0.564, 4.487, 17.395], [0.198, 8.882, 23.654], [8.946, 1.235, 21.644], [2.269, 1.221, 18.571], [3.546, 1.195, 16.983], [3.97, 9.637, 17.265], [7.154, 1.134, 13.477], [8.997, 0.918, 19.524], [9.375, 3.932, 18.552], [8.948, 7.735, 23.232], [8.95, 6.486, 21.647], [3.7, 6.438, 23.603], [5.448, 2.483, 23.23], [5.446, 1.234, 21.645], [0.198, 1.188, 23.597], [1.8, 9.636, 19.1], [7.197, 8.88, 23.655], [3.694, 9.754, 19.976], [5.446, 6.482, 21.647], [1.974, 1.848, 15.938], [8.949, 2.483, 23.23], [1.948, 7.736, 23.235], [7.864, 2.622, 19.243], [5.22, 1.178, 18.306], [0.199, 5.073, 22.132], [5.45, 9.205, 21.839], [3.7, 5.072, 22.13], [7.2, 1.187, 23.602], [1.419, 5.972, 18.628], [7.199, 5.07, 22.129], [1.948, 6.486, 21.65], [1.949, 2.483, 23.227], [7.2, 10.321, 22.128], [3.699, 3.629, 23.655], [2.301, 5.851, 14.441], [3.222, 6.684, 17.682], [6.264, 8.01, 11.804], [6.074, 0.594, 14.736], [9.582, 0.254, 15.272], [2.861, 9.24, 14.437], [10.458, 2.358, 19.459], [9.689, 9.683, 13.061], [7.773, 8.6, 13.228], [2.366, 4.177, 14.902], [10.114, 5.008, 14.888], [3.896, 3.238, 15.068], [9.38, 4.254, 13.456], [10.04, 6.779, 15.408], [10.232, 8.408, 14.656], [0.084, 2.838, 13.716], [9.334, 2.572, 16.672], [1.257, 7.792, 19.251], [10.15, 9.314, 16.271], [1.37, 6.77, 15.668]]}, "structure_after_r2SCAN": {"cell_angstrom": [10.5, 10.5, 29.0], "elements": "Si O O O O Si Si O O O Si O Si O O Si Si O Si Si O O O O O O O Si O O Si O O O O O O O Si O Si Si O O Si O Si O O O O Si O O O O Si O O O Si O O Si O O Si O O Si Si Si O O O O Hf O O Hf Hf O O O O O Hf O O O O O Hf O O O Hf O O O O O O Hf O O Hf Hf Hf O O O O O Hf O O Hf Hf Hf O O Hf O O Hf O O O O Hf Hf O O Hf O Hf O Hf Hf O Hf Hf O Al O Lu Al O O O Lu O O O Al Al Al O O O O Al O", "tags": "11111010010010001101010101001101001111001001101010010010000111100101101111211121121112111212112221221111212212122111111222222121212211222212222211111111111111111111", "positions_angstrom": [[8.698, 0.798, 16.263], [3.816, 6.426, 14.96], [1.55, 7.891, 11.045], [8.251, 6.329, 15.05], [0.697, 0.408, 12.511], [1.683, 9.349, 6.067], [7.722, 5.396, 9.987], [3.358, 4.165, 8.663], [4.925, 0.256, 5.824], [7.266, 6.319, 11.14], [9.61, 0.079, 6.251], [5.833, 0.377, 8.291], [3.824, 1.714, 11.668], [0.012, 7.313, 8.943], [5.95, 8.423, 5.495], [5.747, 9.278, 8.561], [7.887, 2.94, 9.891], [2.585, 2.379, 12.547], [7.364, 8.308, 6.339], [6.899, 2.298, 12.492], [2.105, 6.207, 7.91], [0.44, 2.719, 11.106], [8.967, 1.576, 6.073], [9.123, -0.236, 17.52], [4.511, 8.769, 7.616], [5.681, 8.96, 10.105], [7.072, 8.589, 7.922], [4.584, 9.181, 6.022], [9.063, 4.185, 10.159], [3.715, 0.153, 12.138], [1.116, 0.447, 8.372], [5.27, 2.365, 12.118], [8.209, 4.13, 6.763], [3.106, 8.949, 5.344], [4.976, 4.145, 14.379], [2.367, 5.982, 12.676], [7.659, 1.931, 11.073], [5.4, 9.515, 13.76], [8.014, 2.541, 6.995], [8.266, 6.064, 8.664], [5.251, 5.634, 14.864], [0.682, 6.831, 7.538], [0.907, 7.991, 6.46], [9.607, 8.771, 11.056], [3.884, 9.438, 13.204], [1.533, 2.036, 8.357], [7.322, 7.547, 14.497], [8.243, 2.182, 8.567], [1.284, 4.981, 10.023], [2.145, 10.183, 7.379], [6.48, 2.259, 6.587], [0.356, 8.525, 10.112], [10.131, 0.107, 7.809], [10.202, 5.732, 6.882], [7.73, 3.577, 13.066], [7.892, 6.78, 6.17], [8.597, 5.654, 7.114], [3.987, 2.076, 7.397], [8.492, 9.428, 5.932], [10.17, 5.031, 12.222], [0.971, 1.946, 12.461], [3.536, 6.342, 10.298], [6.749, 4.094, 9.726], [5.31, 1.259, 7.028], [0.48, 10.253, 5.373], [3.536, 1.948, 10.073], [3.064, 2.584, 8.595], [1.074, 9.968, 9.672], [3.94, 8.065, 12.231], [2.675, 5.5, 9.23], [2.787, 7.061, 11.588], [0.135, 4.295, 10.895], [2.902, 4.304, 19.264], [7.05, -0.342, 19.828], [1.925, 8.697, 21.727], [6.349, 7.626, 18.496], [2.815, 7.926, 16.092], [6.077, 6.625, 13.857], [8.924, 8.697, 21.726], [4.503, 4.688, 17.852], [1.98, 2.412, 19.752], [3.676, 8.371, 23.54], [8.297, 5.094, 18.052], [7.129, 0.74, 16.025], [0.124, 9.856, 19.904], [1.921, 0.725, 21.526], [0.668, 3.043, 15.642], [1.303, 9.088, 16.952], [3.829, 2.117, 20.176], [5.424, 3.446, 21.726], [6.924, 8.283, 15.863], [8.925, 3.449, 21.729], [7.593, 6.759, 17.209], [5.833, 5.6, 16.419], [3.674, 0.678, 23.48], [0.173, 5.93, 23.49], [3.676, 9.81, 22.009], [0.207, 4.49, 19.849], [7.175, 5.929, 23.485], [1.926, 3.449, 21.724], [4.593, 1.315, 15.038], [9.533, 7.449, 16.956], [5.728, 3.901, 19.106], [5.394, 9.292, 18.824], [0.177, 3.119, 23.539], [4.01, 3.07, 16.861], [5.424, 7.225, 23.116], [0.174, 9.812, 22.01], [5.746, 2.001, 19.706], [7.173, 3.12, 23.541], [0.647, 4.144, 17.381], [0.174, 8.373, 23.539], [8.922, 0.726, 21.529], [2.268, 0.872, 18.431], [3.567, 0.864, 16.872], [3.97, 9.289, 17.19], [7.161, 1.012, 13.389], [8.978, 0.514, 19.431], [9.386, 3.546, 18.483], [8.924, 7.226, 23.116], [8.926, 5.977, 21.532], [3.676, 5.929, 23.488], [5.424, 1.974, 23.115], [5.422, 0.724, 21.529], [0.174, 0.679, 23.482], [1.785, 9.297, 19.002], [7.173, 8.37, 23.54], [3.685, 9.346, 19.871], [5.422, 5.972, 21.532], [2.064, 1.645, 15.788], [8.924, 1.974, 23.115], [1.924, 7.226, 23.12], [7.87, 2.231, 19.165], [5.215, 0.812, 18.204], [0.175, 4.564, 22.017], [5.425, 8.696, 21.724], [3.675, 4.563, 22.014], [7.175, 0.678, 23.486], [1.486, 5.609, 18.648], [7.175, 4.561, 22.014], [1.923, 5.977, 21.535], [1.925, 1.974, 23.112], [7.176, 9.812, 22.012], [3.674, 3.12, 23.54], [2.314, 5.632, 14.342], [3.205, 6.313, 17.596], [6.224, 7.985, 11.812], [6.104, 0.425, 14.629], [9.623, 0.032, 15.177], [2.895, 9.113, 14.443], [10.456, 1.934, 19.382], [9.708, 9.513, 13.054], [7.783, 8.44, 13.248], [2.348, 3.979, 14.844], [10.109, 4.759, 14.93], [3.826, 2.97, 15.018], [9.358, 4.107, 13.464], [10.047, 6.538, 15.363], [10.22, 8.168, 14.619], [0.048, 2.669, 13.655], [9.362, 2.284, 16.623], [1.255, 7.449, 19.146], [10.121, 9.052, 16.234], [1.375, 6.534, 15.55]]}, "run_times": ["melt and quench of 2 cells with the learned potential PET-MAD, 64 runs (164 atoms): 2,126 to 6,002 s each on 4 vCPUs (AMD EPYC, Intel Xeon).", "r²SCAN relaxation, 128 runs (164 atoms): 113 to 1,000 s each on 16 vCPUs (AMD EPYC, Intel Xeon).", "HSE06 single point, 4 runs (164 atoms): 379 to 558 s each on 16 vCPUs (AMD EPYC)."]}